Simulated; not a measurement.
{"formula": "Y3Sc", "space_group": "P-6m2", "property": "electric field gradients and quadrupole couplings", "method": {"name": "r²SCAN", "program": "dft", "known_error": "In our tests on 74 crystals, none a known magnet or with a U, 83 quadrupole couplings lay typically 10% from the measured ones, but small ones can be far off, and in four salts with nearly degenerate d orbitals Fe's Mössbauer splittings were mostly 1.6 to 3 times too large."}, "notes": ["The gradients are for atoms at rest. Vzz is the tensor's principal value of largest size. A coupling is the size of eQVzz/h, for the isotope's tabulated quadrupole moment Q (Stone, IAEA, INDC(NDS)-0833, 2021). A site's number counts its element's sites in the structure's order.", "The gradients are those of the magnetic state, whose order, uneven filling of the orbitals or slight distortion can give a site a gradient or an asymmetry that the structure's symmetry forbids. Where it makes a site's atoms differ, the largest is given. An NQR line leaves out the hyperfine field of that order, which would split it.", "The remaining notes are on the crystal's structure and ground state.", "r²SCAN can give a metal moments that are too large, or that the real one lacks, and can choose the wrong order."], "caution": "Some of these results are doubtful; see the notes after them.", "values": {"sites": {"Y1": {"Vzz_1e21_V_per_m2": -0.28, "asymmetry": 0.0}, "Y2": {"Vzz_1e21_V_per_m2": 0.1, "asymmetry": 0.0}, "Sc": {"Vzz_1e21_V_per_m2": 0.62, "asymmetry": 0.0, "Vzz_axis": "along c", "isotope": "45Sc", "quadrupole_coupling_size_MHz": 3.31, "highest_NQR_line_MHz": 0.71}}}, "structure": {"cell": {"a": 3.564, "c": 11.467}, "sites": [["Y", "1a", 0, 0, 0], ["Y", "2h", "1/3", "2/3", 0.2598], ["Sc", "1b", 0, 0, 0.5]], "relaxed_in": "r²SCAN", "starting_structure": "a calculated one from the Alexandria database"}, "ground_state": {"method": "r²SCAN", "program": "dft", "energy_above_hull_meV_per_atom": 40, "magnetic_order": "ferromagnetic", "kind_of_order_is_decided_in_this_method": false}, "notes_on_the_results": {"notes": ["At Y1 and Y2, a coarser mesh of k-points may change the gradient by up to a quarter, or by 0.04 × 10²¹ V/m² where it is small.", "The remaining notes are on the crystal's structure and ground state.", "Another structure of this formula, one built by analogy with a form of Ho₃Sc, in space group P6_3/mmc, lies 18 meV per atom below the crystal.", "The magnetic order is undecided, since the lowest states are too close to rank with confidence."]}, "run_times": {"this_property": ["r²SCAN single point with electric field gradients, 2 runs (4 atoms, spin-polarised): 61 s (3,703 k-points) and 1.8 min (9,610 k-points) on 16 vCPUs (Intel Xeon)."]}}